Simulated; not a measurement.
{"formula": "Au2O(SeO3)2", "space_group": "Pba2", "property": "Bader charges", "method": {"name": "r²SCAN+rVV10, with Bader's analysis of the density", "program": "our DFT code", "known_error": "In our tests on over 100 crystals, our DFT code's and VASP's mean charges of an element differed by 0.01 e in the median, and by about 0.3 e at most, in perchlorates, where our DFT code's match a calculation with all the electrons."}, "notes": ["Sites are numbered by element in the order of the structure's list, and are given only where an element's atoms differ by 0.05 e or more.", "A Bader charge is not an oxidation state: in a salt it's usually smaller, and in an alloy it also counts how the atoms share the space.", "Our own script averages the atoms' charges, and gives any maximum of the density on a bond between two like atoms of a non-metal or metalloid to those atoms.", "The values leave out spin–orbit coupling.", "The remaining notes are on the crystal's structure and ground state.", "In our tests on compounds of Rh, Ir, Pd, Pt or Au with oxygen or a halogen, the gap in r²SCAN+rVV10 was typically 30 to 50% narrower than HSE06's, which may itself be too wide."], "values": {"mean_charges_e": {"Au": 1.26, "Se": 2.1, "O": -0.96}, "charges_of_unlike_sites_e": {"O1": -0.78, "O2": -0.98, "O3": -1.02, "O4": -0.97}, "mean_basin_volumes_Å3": {"Au": 17.2, "Se": 14.6, "O": 13.3}}, "structure": {"cell": {"a": 6.911, "b": 11.419, "c": 3.977}, "sites": [["Au", "4c", 0.1927, 0.0645, 0], ["Se", "4c", 0.1059, 0.3271, 0.2644], ["O", "2a", 0, 0, 0.6879], ["O", "4c", 0.0324, 0.2107, 0.0148], ["O", "4c", 0.1223, 0.6247, 0.3614], ["O", "4c", 0.1587, 0.4173, 0.9298]], "relaxed_in": "r²SCAN+rVV10", "starting_structure": "a calculated one from the Materials Project"}, "ground_state": {"method": "r²SCAN+rVV10", "program": "our DFT code", "energy_above_hull_meV_per_atom": 5, "magnetic_order": "none"}, "run_times": {"this_property": ["Our DFT code, r²SCAN+rVV10 single point with Bader charges (22 atoms, 120 k-points): 21 s on 16 vCPUs (AMD EPYC)."]}}